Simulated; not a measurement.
{"formula": "Li2MgBr4", "space_group": "Cmmm", "property": "doping limits", "method": {"name": "r²SCAN supercells of the charged native defects, at one k-point, corrected for their size, and set against HSE06's band edges", "program": "VASP 6.6.1, with our DFT code for the band edges and the permittivity, and pydefect 0.10.1 for the correction", "known_error": "Where two crystals' limits differed by 0.75 eV or more, the one with the lower value had reached the higher measured carrier density in 26 of 26 p-type pairs, mostly against three oxides, and 36 of 47 n-type ones, and in wide gaps the limits can be too hopeful by 0.7 eV or more."}, "notes": ["The limits are from vacancies of Li, Mg and Br; interstitial Li, Mg and Br; the antisites Br on Li, Br on Mg, Li on Br, Mg on Br, Mg on Li and Li on Mg. Net charges are in brackets, with any spin. With its electrons paired, each is taken at its usual charges, or, if it has none, at growing charges of both signs, up to one that is too great for it, and beyond 4 only as far as its ions' full charges lead. Unpaired electrons are tried where one of those states has a level for them. A listed state needn't be the defect's stable one anywhere in the gap, and at a high charge may include carriers that the host traps beside it. The supercell has 56 atoms, and its images lie 11.0 Å apart. There, at one mean-value k-point, away from Γ, VASP relaxed 88 defect structures with PBEsol, and then, with r²SCAN, each defect's best at each charge that it held. A relaxation stops, often at its first step in the second functional, once it is predicted to gain under 4 meV more in the first or 8 meV in the second, and that gain is counted. One that runs out of steps may have up to 50 meV left. The size correction (after Kumagai and Oba) uses a static permittivity of 9.3 to 10.4 by axis.", "A limit is the Fermi level at which the first of these native defects costs nothing, and says nothing of whether a dopant dissolves or is shallow. The growth may be as rich in Br as the element is at 0 K, and isn't limited by the hot gas.", "The remaining notes are on the crystal's structure and ground state.", "The gap of a halide in r²SCAN is typically 25 to 35% too narrow, by our tests."], "caution": "The crystal's structure or ground state is in some doubt; see the notes after the results.", "values": {"host_band_gap_eV": 5.8, "p_type_limit_above_valence_band_eV": 0.99, "n_type_limit_below_conduction_band_eV": 1.48, "growth_for_these_limits": "the best for each doping"}, "structure": {"cell": {"a": 7.791, "b": 11.025, "c": 3.864}, "sites": [["Li", "4e", 0.25, 0.25, 0], ["Mg", "2c", 0.5, 0, 0.5], ["Br", "4g", 0.2615, 0, 0], ["Br", "4j", 0, 0.2579, 0.5]], "relaxed_in": "r²SCAN", "starting_structure": "a calculated one from the Materials Project"}, "ground_state": {"method": "r²SCAN", "program": "our DFT code", "energy_above_hull_meV_per_atom": 2, "magnetic_order": "none"}, "notes_on_the_results": {"notes": ["Aligned by the mean electrostatic potential, HSE06's valence-band top lies 0.47 eV below r²SCAN's, and its conduction-band bottom 0.06 eV below r²SCAN's, whose gap is 5.39 eV with the supercell's settings. The chemical potentials are bounded by the crystal's competing phases, calculated in our DFT code with r²SCAN at 0 K. Any lower form of its own formula is ignored. These energies put the crystal 2 meV per atom above its competing phases of other formulas, which is within the functional's error, so it is taken as level with them, which narrows the chemical potentials' range or fixes them.", "p-type limit: 0.99 eV, counted from the valence-band top into the gap. With the Fermi level there, interstitial Li (+) costs nothing. This is with chemical potentials, counted from the elements at 0 K, of −3.49 eV for Li, −5.15 eV for Mg and 0.00 eV for Br, in equilibrium with elemental Br, solid LiBr from the Materials Project and solid MgBr₂ from the Materials Project.", "In that growth, with the Fermi level at the valence-band top, the formation energies, in the order in which the donors would pin it, are −0.99 eV for interstitial Li (+), −0.95 eV for Mg on Li (+), −1.26 eV for interstitial Mg (2+), −0.79 eV for Li on Br (2+), −0.32 eV for the Br vacancy (+), −0.54 eV for Mg on Br (3+), 0.15 eV for interstitial Br (+), 0.35 eV for Br on Mg (2+, spin 1/2), 0.72 eV for Br on Mg (3+), 0.57 eV for Br on Li (2+), 0.56 eV for Br on Li (+, spin 1/2), 0.82 eV for Br on Mg (+), 2.75 eV for Mg on Br (2+, spin 1/2), 3.16 eV for Li on Br (+, spin 1/2), 3.49 eV for interstitial Mg (+, spin 1/2) and 5.80 eV for Mg on Br (+). Where a defect costs more at a greater charge, by these energies it never takes that charge with the Fermi level in the gap. Interstitial Li (+) has 6 Br at 2.75 to 2.79 Å.", "n-type limit: 1.48 eV, counted from the conduction-band bottom into the gap. With the Fermi level there, the Li vacancy (−) costs nothing. This is with chemical potentials, counted from the elements at 0 K, of −0.91 eV for Li, 0.00 eV for Mg and −2.57 eV for Br, in equilibrium with elemental Mg, solid LiBr from the Materials Project and solid MgBr₂ from the Materials Project.", "In that growth, with the Fermi level at the conduction-band bottom, the formation energies, in the order in which the acceptors would pin it, are −1.48 eV for the Li vacancy (−), −1.39 eV for Li on Mg (−), −2.00 eV for the Mg vacancy (2−), −0.67 eV for Br on Mg (3−), −0.03 eV for Br on Li (2−), 0.78 eV for Br on Li (4−), 0.82 eV for Br on Li (3−, spin 1/2), 1.61 eV for Br on Li (5−, spin 1/2), 0.38 eV for the Br vacancy (−), 0.84 eV for the Br vacancy (2−, spin 1/2), 3.93 eV for Li on Br (5−, spin 1/2), 2.46 eV for Li on Br (3−, spin 1/2), 3.28 eV for Li on Br (4−), 3.38 eV for Mg on Br (4−, spin 1/2), 2.90 eV for Mg on Br (3−), 2.32 eV for Li on Br (2−), 2.37 eV for Br on Mg (2−, spin 1/2), 2.49 eV for Mg on Br (2−, spin 1/2), 1.99 eV for Li on Br (−, spin 1/2), 2.30 eV for interstitial Br (−), 2.43 eV for the Mg vacancy (−, spin 1/2), 2.66 eV for Mg on Br (−), 3.10 eV for Br on Li (−, spin 1/2) and 4.94 eV for Br on Mg (−). Where a defect costs more at a greater charge, by these energies it never takes that charge with the Fermi level in the gap. For a lower form of Br on Li (4−) and a lower form of Li on Br (4−) there is only a rough estimate from PBEsol, by which each would pin the Fermi level later. Around the Li vacancy (−), its 6 nearest Br (at first 2.75 Å away) move about 0.1 Å outwards.", "HSE06 often falls short in a gap this wide. DD-RSH-CAM, a hybrid whose exact exchange follows the crystal's screening in r²SCAN, puts the band edges 7.5 eV apart, by our DFT code and without spin–orbit coupling. With its edges in place of HSE06's, the same defects would give a p-type limit of 1.99 eV and an n-type limit of 2.14 eV. In our tests on four oxides and nitrides, published n-type limits lay within about 0.2 eV of DD-RSH-CAM's, and three p-type ones between the two hybrids'.", "Interstitial Br (2+), Br on Li (4+), Br on Li (3+), Li on Br (4+) and Li on Br (3+) are left out, since each doesn't hold that charge here, and takes electrons from the valence band or from distant atoms. Whether a defect holds a charge was tested only in PBEsol or r²SCAN, so a state that is left out might be held with the Fermi level between r²SCAN's band edge and HSE06's.", "The remaining notes are on the crystal's structure and ground state.", "Learned potentials relaxed some other structures of this formula and put them higher, and DFT didn't calculate them, so one may still be lower."]}, "run_times": {"this_property": ["Our DFT code, r²SCAN single point (7 atoms, 54 k-points): 5 s on 4 vCPUs (Intel Xeon).", "Our DFT code, HSE06 single point with band energies (7 atoms, 45 k-points, bands at 1 k-point): 10 s on 16 vCPUs (Intel Xeon).", "Our DFT code, r²SCAN single point with band energies (7 atoms, 128 k-points, bands at 4 k-points): 6 s on 4 vCPUs (Intel Xeon).", "Our DFT code, r²SCAN DFPT Γ-point phonons, permittivity and Born charges with their ground state (7 atoms, 54 k-points, further k-points of its own for the field's response): 15 s on 16 vCPUs (AMD EPYC).", "pydefect, finite-size charge corrections, 128 runs: 1 to 4 s each on 4 vCPUs, summing to 4.9 min.", "Our DFT code, r²SCAN DFPT permittivity and Born charges with their ground state (7 atoms, 54 k-points, further k-points of its own for the field's response): 16 s on 4 vCPUs (AMD EPYC).", "Our DFT code, RPA@r²SCAN dielectric matrix at one q-point with its ground state (7 atoms, 2 k-points, 692 empty bands, 150 eV screening cutoff): 10 s on 16 vCPUs (Intel Xeon).", "Our DFT code, DD-RSH-CAM single point (7 atoms, 45 k-points): 27 s on 16 vCPUs (Intel Xeon).", "Our DFT code, DD-RSH-CAM's screened stand-in single point with band energies (7 atoms, 45 k-points, bands at 1 k-point): 19 s on 16 vCPUs (Intel Xeon).", "Its runs, timed or not, include those on the perfect crystal, and any on an element, but not those behind its hull of competing phases."]}}